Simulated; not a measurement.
{"formula": "RbMgInO3", "space_group": "Cmcm", "property": "effective masses", "method": {"name": "r²SCAN without spin–orbit coupling or phonons, as the bare bands' conductivity masses, averaged over each edge's carriers at 300 K", "program": "The DFT code and BoltzTraP2 26.3.1", "known_error": "In our tests against HSE06 with spin–orbit coupling, r²SCAN's mean masses were 8% off for the electrons of 12 semiconductors and 13% off for the holes of nine, which were mostly too light."}, "notes": ["A carrier's mass is the harmonic mean over directions.", "The distance to the next band is the least at one k-point, among the states within 0.1 eV of the edge.", "The remaining notes are on the crystal's structure and ground state.", "The gap in r²SCAN is typically 20 to 30% too narrow, by our tests."], "values": {"electron_mass_mₑ": 0.33, "electron_masses_by_direction_mₑ": {"along a": 0.32, "along b": 0.33, "along c": 0.33}, "electron_density_of_states_mass_mₑ": 0.32, "effective_density_of_conduction_states_at_300_K_per_cm3": 4.6e+18, "conduction_bottom_at": "Γ", "distance_to_the_next_conduction_band_eV": 2.99, "hole_mass_mₑ": 2.4, "hole_masses_by_direction_mₑ": {"along c": 1.7, "along a": 1.9, "along b": 7.8}, "hole_density_of_states_mass_mₑ": 10, "effective_density_of_valence_states_at_300_K_per_cm3": 8.1e+20, "valence_top_at": "Γ", "distance_to_the_next_valence_band_eV": 0.0}, "structure": {"cell": {"a": 5.689, "b": 10.885, "c": 5.698}, "sites": [["Rb", "4c", 0, 0.247, 0.25], ["Mg", "4c", 0, 0.9349, 0.25], ["In", "4c", 0, 0.5701, 0.25], ["O", "4c", 0, 0.7562, 0.25], ["O", "8e", 0.2446, 0, 0]], "relaxed_in": "r²SCAN", "starting_structure": "a calculated one from the Alexandria database"}, "ground_state": {"method": "r²SCAN", "program": "dft", "energy_above_hull_meV_per_atom": 69, "magnetic_order": "none"}, "run_times": {"this_property": ["r²SCAN single point with band energies, 3 runs (12 atoms, 72 k-points): from 9 s (bands at 1 k-point) to 23 s (bands at 62 k-points) on 4 vCPUs (Intel Xeon), summing to 51 s.", "r²SCAN single point with band energies, 4 runs (12 atoms, 72 k-points): from 9 s (bands at 252 k-points) to 17 s (bands at 320 k-points) on 16 vCPUs (Intel Xeon), summing to 50 s.", "BoltzTraP2, band interpolation and Boltzmann transport (12 atoms, 7 bands, 626 irreducible k-points): 21 s on 4 vCPUs (AMD EPYC).", "Together these used 18 vCPU-minutes."]}}